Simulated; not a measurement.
{"formula": "YSi2", "space_group": "I4_1/amd", "property": "dilute substitutional solute", "of": {"solute": "B", "on_the_site_of": "Si"}, "method": {"name": "r²SCAN supercell, relaxed in a fixed cell and corrected for its strain", "program": "dft", "known_error": "In pure non-magnetic metals, plain r²SCAN missed 22 measured heats of solution by 0.13 eV on average and up to 0.5, 32 changes of volume by 0.6 Å³ and up to 3.8, with transition metals' the worst, and 18 bindings with a vacancy by 0.07 eV and up to 0.2, and all three heats at saturation were 0.3 to 0.7 eV too high; no compound was checked."}, "notes": ["One atom of B took the place of one of Si in a supercell of 54 atoms that repeats every 11.1 Å, and the atoms were relaxed in the fixed cell.", "No site between the atoms was calculated, and B usually prefers one in a metal. Each relaxation kept its starting symmetry, so a lower form with less would have been missed. Zero-point motion and the entropy of vibrations are left out.", "Only the kinds of vacancy beside the solute were calculated, and the host's commonest may be another."], "caution": "Some of these results are doubtful; see the notes after them.", "structure": {"origin_choice": 2, "cell": {"a": 4.01, "c": 14.324}, "sites": [["Y", "4a", 0, 0.75, 0.125], ["Si", "8e", 0, 0.25, 0.2922]], "relaxed_in": "r²SCAN", "starting_structure": "a calculated one from the Materials Project"}, "values": {"replaces": "Si", "heat_of_solution_from_its_element_eV": 0.09, "chemical_potential_of_the_replaced_atom_for_that_heat_from_its_element_eV": 0.0, "heat_of_solution_at_saturation_eV": 0.43, "change_of_volume_Å3_per_solute_atom": -12.6, "strongest_binding_with_a_neighbouring_vacancy_eV": -0.65, "that_vacancy_is_of": "Si"}, "ground_state": {"method": "r²SCAN", "program": "dft", "energy_above_hull_meV_per_atom": 78, "magnetic_order": "none"}, "notes_on_the_results": {"notes": ["Its heat of solution on Si is 0.09 eV, counted from α-rhombohedral B (space group R-3m). That is for the growth of the host that favours the solute most, with a chemical potential, counted from the element at 0 K, of 0.00 eV for Si, in equilibrium with solid Y₃Si₅ from our own calculations. At saturation the heat on Si is 0.43 eV, with chemical potentials, counted from the elements at 0 K, of −0.34 eV for B and 0.00 eV for Si, in equilibrium with solid Y₃Si₅ from our own calculations and solid YB₄ from the Materials Project. That heat depends on how stable solid Y₃Si₅ really is, for which only a predicted structure was used. The higher that is, the less dissolves there. The other elements' sites weren't calculated, and may be cheaper. The host lies 78 meV per atom above its competing phases, which set the chemical potentials. Its own atoms' are on average that much higher, and one element's may be several times that, which would shift the heats.", "Relaxing moves the nearest atoms: 3 Si by 0.28 Å inwards on average. By the cell's stress and the host's bulk modulus, each atom of B would shrink the crystal by 12.6 Å³, or 66% of a mean atom's volume. For the fixed cell's strain, 0.03 eV has been taken off its energy there. For so large a misfit, larger cells changed the heats by up to 0.2 eV in our tests. No moment was put on the solute.", "Its binding energy with a vacancy of Si at 2.37 Å is −0.65 eV, so they repel. There the B, which is on Si, moves 0.19 Å away from the empty site. With other neighbours it is −0.79 eV for Si at 2.34 Å. Each is counted from the solute and the vacancy in cells of their own, with every cell corrected for its strain.", "The remaining notes are on the crystal's structure and ground state.", "Learned potentials relaxed some other structures of this formula and put them higher, and DFT didn't calculate them, so one may still be lower."]}, "run_times": {"this_property": ["Choice of a supercell: 2 s on 16 vCPUs (Intel Xeon).", "r²SCAN single point, 3 runs (6 atoms, 1,152 k-points): 6 to 14 s each on 4 vCPUs, summing to 32 s.", "r²SCAN single point, 4 runs (128 k-points): from 63 s (54 atoms) to 1.7 min (53 atoms) on 16 vCPUs (AMD EPYC), summing to 5.3 min.", "r²SCAN relaxation in a fixed cell, 8 runs (16 k-points): from 20 s (54 atoms, 4 steps) to 39 s (53 atoms, 6 steps) on 16 vCPUs (AMD EPYC), summing to 4.1 min.", "Together these used 2.6 vCPU-hours.", "Its runs, timed or not, include those on the perfect crystal, but not any shared ones behind its elements' energies and its competing phases."]}}